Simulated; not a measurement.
{"formula": "Zr3CoIr", "space_group": "C2/m", "property": "magnetic ground state among collinear orders", "method": {"name": "r²SCAN", "program": "dft", "known_error": "On metals of V to Ni other than oxides and halides in our tests, it told rightly whether a magnet has a net moment or is an antiferromagnet in 82 of 96, made strong magnets' net moments 14% too large on average, and gave moments to 13 of 22 that have no magnetic order. Its competing phases and elements may have used any of our builds. Put on one zero, their energies agreed within 0.13 meV per atom in nine of ten, but about one magnetic run in fifty ended in another state."}, "notes": ["The moments are spins alone, and a site's is that within a sphere whose radius is about 0.4 of its atom's shortest bond.", "A label such as Zr1 counts that element's sites, in the structure's order.", "The values with spin–orbit coupling rest on a further run, with no atom moved and the spins started along c. All the others leave it out.", "The polarisation is averaged over about 0.1 eV.", "Moments that are too large can reverse the polarisation's sign, as they do in iron.", "r²SCAN puts the magnetic metals Cr, Fe and Co too low in energy beside many of their compounds, so one that has been made can seem unstable, most of all where that element is among its competing phases.", "In our tests r²SCAN made most magnetic metals' net moments too large, a few by over half. A weak moment can be several times too large, and even a large one may not be real."], "caution": "Some of these results are doubtful; see the notes after them.", "values": {"magnetic_order": "ferromagnetic", "kind_of_order_is_decided_in_this_method": false, "net_moment_μB_per_formula_unit": 0.26, "magnetisation_T": 0.032, "site_moments_μB": {"Zr1": -0.05, "Zr3": -0.04, "Co": 0.51}, "spin_polarisation_at_fermi_level_percent": 8, "with_spin_orbit": {"sizes_of_spin_moments_μB": {"Co": 0.53}, "net_spin_moment_μB_per_formula_unit": 0.27}, "without_it_on_the_same_k_points": {"sizes_of_spin_moments_μB": {"Co": 0.54}, "net_spin_moment_μB_per_formula_unit": 0.28}, "list_of_orders": [{"order": "spins opposed in none of the Co–Co pairs at 4.68 Å and all at 7.25 Å", "energy_meV_per_magnetic_atom": -0.7}, {"order": "parallel spins", "energy_meV_per_magnetic_atom": 0}, {"order": "spins opposed in all of the Co–Co pairs at 4.68 Å and none at 7.25 Å", "energy_meV_per_magnetic_atom": 1.5}, {"order": "spins opposed in all of the Co–Co pairs at 4.68 Å and all at 7.25 Å", "energy_meV_per_magnetic_atom": 3.9}]}, "structure": {"cell": {"a": 9.264, "b": 5.715, "c": 7.887, "beta": 115.58}, "sites": [["Zr", "4i", -0.0012, 0, 0.2175], ["Zr", "4i", 0.2971, 0, 0.6414], ["Zr", "4i", 0.3088, 0, 0.1664], ["Co", "4g", 0, 0.3088, 0], ["Ir", "4h", 0, 0.2583, 0.5]], "relaxed_in": "r²SCAN", "starting_structure": "a calculated one from the Alexandria database"}, "ground_state": {"method": "r²SCAN", "program": "dft", "energy_above_hull_meV_per_atom": 147}, "notes_on_the_results": {"notes": ["By their coarse meshes of k-points, the list's energies can be several meV off.", "The magnetic order is undecided, since the lowest states are too close to rank with confidence. The values are for one of them. DFT often gives a metal weak moments that the real one lacks, so this one's may not be real.", "No state is clearly lower than this one, of those found from 12 collinear starts. The list's distances and energies, per Co, are from rougher runs with fewer k-points, on the structure relaxed from parallel spins. With the full k-points, and relaxed only where that promised a gain, the best other state lies 0.2 meV per Co lower. That is so slight that parallel spins are shown by convention. The list leaves out further states, from +7.6 up."]}}